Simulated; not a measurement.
{"formula": "SrRh4Si3", "space_group": "P4/mmm", "property": "relaxed structure and formation energy", "method": {"name": "r²SCAN", "program": "dft", "known_error": "On alloys and other crystals with few anions or none in our tests, it missed measured formation enthalpies by 0.05 eV per atom and volumes by 1.5% on average. Its competing phases and elements may have used any of our builds. Put on one zero, their energies agreed within 0.13 meV per atom in nine of ten, but about one magnetic run in fifty ended in another state."}, "notes": ["A learned potential took the relaxation's first steps, and DFT finished it. No distortion of lower symmetry was looked for, except any that an order of spins or orbitals brings, so the crystal may be unstable against one.", "The hull is built from a list of measured and predicted phases of these elements, in the same method. Most of those were relaxed by a learned potential and then loosely by DFT, which in a few left the potential's cell as it was.", "In our tests the cohesive energies of 22 transition metals missed by 0.4 eV per atom on average, and a compound carries its elements' errors in proportion.", "The states at the Fermi level are averaged over about 0.1 eV.", "A label such as Si1 counts that element's sites, in the structure's order.", "The formation energy is relative to fcc Sr (ferromagnetic in r²SCAN, unlike the real metal; the moments lower that metal by about 8 meV per Sr atom), fcc Rh and diamond Si.", "Our list of phases has no other structure of this formula, so none was compared."], "values": {"formation_energy_eV_per_atom": -0.905, "energy_above_hull_meV_per_atom": 28, "cohesive_energy_eV_per_atom": 5.6, "band_gap_eV": 0.0, "states_at_fermi_level_per_eV_per_atom": 0.34, "unenhanced_sommerfeld_coefficient_mJ_per_K2_per_mol_of_atoms": 0.8, "density_g_per_cm3": 7.29, "volume_Å3_per_atom": 16.61, "magnetic_order": "none", "dimensions_of_bonding": 3, "is_polar": false, "nearest_neighbours_Å": {"Rh–Si": 2.33, "Sr–Si": 3.23}, "neighbours": {"Sr": "8 Si at 3.23 Å and 8 Rh at 3.33 Å", "Rh": "4 Si (2 at 2.33 and 2 at 2.46 Å), 5 Rh (1 at 2.80 and 4 at 2.86 Å) and 2 Sr at 3.33 Å", "Si1": "8 Rh at 2.46 Å [cube]", "Si2": "4 Rh at 2.33 Å, 1 Si at 2.98 Å and 4 Sr at 3.23 Å"}, "lowest_mixture_of_other_formulas": [{"formula": "SrRh3Si2", "space_group": "Imma", "share_of_atoms": 0.375, "formation_energy_eV_per_atom": -0.954, "structure_is_from": "our own calculations"}, {"formula": "Rh3Si2", "space_group": "P-3m1", "share_of_atoms": 0.312, "formation_energy_eV_per_atom": -0.858, "structure_is_from": "the Materials Project"}, {"formula": "SrRh2Si2", "space_group": "I4/mmm", "share_of_atoms": 0.312, "formation_energy_eV_per_atom": -0.983, "structure_is_by_analogy": true}], "energy_above_that_mixture_meV_per_atom": 28}, "structure": {"cell": {"a": 4.05, "c": 8.101}, "sites": [["Sr", "1a", 0, 0, 0], ["Rh", "4i", 0, 0.5, 0.327], ["Si", "1b", 0, 0, 0.5], ["Si", "2h", 0.5, 0.5, 0.1839]], "relaxed_in": "r²SCAN", "before_relaxation": {"source": "a calculated one from the Alexandria database", "space_group": "P4/mmm", "cell": {"a": 4.081, "c": 8.063}, "sites": [["Sr", "1a", 0, 0, 0], ["Rh", "4i", 0, 0.5, 0.3241], ["Si", "1b", 0, 0, 0.5], ["Si", "2h", 0.5, 0.5, 0.1765]]}}, "notes_on_the_results": {"notes": ["The relaxed crystal is itself among the listed phases, one from Alexandria.", "No lower state came from starting with parallel spins."]}, "run_times": {"relaxation_and_ground_state": ["The learned potential PET-MAD, first guess at the structure, which DFT may not use (8 atoms): 18 s on 4 vCPUs (AMD EPYC).", "r²SCAN single point, 5 runs (8 atoms): from 5 s (64 k-points, spin-polarised) to 11 s (216 k-points, spin-polarised, light settings) on 4 vCPUs, summing to 34 s.", "r²SCAN relaxation (8 atoms, 294 k-points, 5 steps): 10 s on 4 vCPUs (Intel Xeon 6975P-C).", "r²SCAN single point with band energies (8 atoms, 384 k-points, bands at 160 k-points): 8 s on 4 vCPUs (AMD EPYC 9R45).", "Together these used 4.7 vCPU-minutes."]}}